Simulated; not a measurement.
{"material": "amorphous Al₈₉Si₁₁ oxide", "nominal_atomic_percent": {"Al": 34.83, "O": 60.86, "Si": 4.31}, "how_its_cells_were_made": "The learned potential PET-MAD-S 1.6 cooled 6 melts of about 98 atoms (starting temperature 3200 to 3500 K) at 70 to 78 K/ps, with its pressure corrected to DFT's, to 45% of their starting temperature, and then to 300 K in a few ps. VASP, in r²SCAN+rVV10 without spin, then relaxed each glass's atoms and volume at 0 K. Springs kept the hot anions from pairing. So fast a quench leaves more disorder than a real glass has, and the composition may really crystallise or unmix.", "cell": "Number 5 of 6. One cell's values scatter about the glass's.", "atoms_in_the_cell": {"Al": 34, "O": 59, "Si": 4}, "structure": {"method": "A learned potential's quench, last relaxed in r²SCAN+rVV10 by our DFT code.", "cubic_cell_side_angstrom": 10.045, "positions_angstrom": {"Al": [[6.55, 3.08, 7.2], [0.62, 9.81, 4.36], [6.46, 8.36, 1.06], [10.04, 7.34, 7.42], [1.58, 1.84, 1.99], [0.02, 5.54, 3.99], [8.15, 8.13, 5.2], [5.95, 0.29, 5.88], [3.53, 2.28, 6.87], [8.91, 2.44, 8.94], [8.9, 1.26, 6.53], [3.87, 9.02, 2.54], [2.84, 7.3, 5.06], [7.43, 5.78, 1.87], [3.0, 9.76, 6.26], [3.79, 1.88, 3.64], [6.02, 3.67, 2.99], [8.95, 8.8, 2.38], [5.36, 7.4, 6.88], [1.43, 9.35, 1.32], [5.06, 6.01, 9.43], [8.41, 1.93, 2.0], [9.14, 4.34, 6.36], [6.48, 3.2, 9.97], [9.9, 4.42, 1.2], [5.5, 0.3, 8.69], [7.94, 5.8, 8.65], [1.81, 3.52, 9.22], [10.01, 6.91, 0.18], [7.14, 5.68, 5.0], [2.5, 6.55, 2.31], [7.95, 9.12, 8.33], [6.55, 0.43, 3.3], [1.37, 2.69, 5.02]], "O": [[8.68, 5.62, 0.27], [9.31, 5.68, 7.48], [7.15, 9.57, 4.75], [1.94, 8.96, 5.04], [4.85, 3.55, 6.85], [0.08, 1.23, 5.23], [5.9, 6.72, 0.72], [2.56, 2.14, 8.37], [0.14, 3.5, 9.62], [4.52, 0.77, 7.0], [7.94, 2.18, 0.34], [3.68, 7.57, 3.49], [0.17, 4.06, 5.0], [6.76, 4.17, 1.37], [4.65, 3.56, 4.32], [10.04, 8.4, 1.09], [9.43, 2.83, 7.22], [5.96, 2.02, 8.71], [7.14, 1.62, 6.32], [6.52, 5.33, 3.45], [7.38, 4.27, 6.01], [5.57, 9.35, 2.21], [7.73, 7.59, 2.08], [8.71, 7.59, 8.9], [8.81, 6.32, 4.97], [9.03, 8.64, 6.68], [7.46, 3.95, 8.6], [3.89, 6.97, 8.45], [1.6, 6.3, 3.87], [3.64, 5.31, 1.86], [8.05, 0.22, 2.23], [7.09, 2.23, 3.17], [4.68, 2.8, 2.04], [4.16, 5.94, 5.74], [9.45, 8.59, 4.03], [1.52, 0.69, 0.23], [6.32, 9.18, 7.37], [2.05, 9.74, 7.77], [2.61, 3.71, 5.99], [1.73, 6.87, 6.63], [3.14, 0.6, 2.49], [4.0, 0.13, 9.57], [9.05, 5.12, 2.63], [2.68, 8.18, 1.39], [6.75, 9.39, 9.72], [0.71, 0.26, 2.65], [8.81, 0.69, 8.24], [5.1, 0.85, 4.34], [1.07, 5.81, 1.16], [4.76, 4.24, 9.83], [2.47, 3.13, 0.79], [1.13, 7.24, 8.89], [2.71, 1.39, 5.5], [10.0, 2.72, 1.98], [4.09, 8.38, 6.1], [2.36, 4.93, 8.47], [6.26, 6.28, 8.13], [6.64, 7.19, 5.67], [2.16, 2.71, 3.44]], "Si": [[3.87, 3.91, 1.16], [2.57, 0.57, 9.01], [2.37, 6.48, 8.1], [4.06, 4.36, 5.6]]}}, "density": {"method": "The volume that VASP's r²SCAN+rVV10 gave after the learned potential's quench.", "known_error": "It was 4% from the measured density (root mean square) in 45 oxide glasses and dense films.", "g_per_cm3": 3.23}, "thermal_conductivity": {"method": "Calculated by the harmonic theory of Allen and Feldman, in r²SCAN+rVV10 without spin, by our plane-wave PAW DFT code. That relaxed the cell's atoms again at its volume, to 0.003 eV/Å, and found its force constants by perturbation theory, at 500 eV and Γ. They were interpolated to 4×4×4 wavevectors, with the long-ranged forces of the Born charges. A mode's diffusivity sums its couplings to the others by the heat flux, and we gave that sum's delta function a Gaussian's standard deviation of 1.6 meV, which is four spacings of the lower half of the modes. The modes have Bose–Einstein statistics, and the structure is frozen at every temperature. Anharmonicity, the long free paths of sound waves, any electrons' heat and a film's interfaces are left out.", "known_error": "It usually reads low, and it failed its check on films. For about 55 bulk oxide glasses at room temperature, it gave a median 0.8 of the measured value, and 0.65 to 1.1 for eight in ten. About a quarter of those were measured as diffusivities, which we multiplied by our own heat capacities. For 19 oxide and nitride films the median was 0.8 too, but that range was 0.5 to 1.6, and it predicted the changes between one laboratory's films no better than assuming none. In–Zn and In–Ga–Zn oxides read 0.45 to 0.75, and no oxide of Hf or Zr could be checked. Other temperatures are nearly unchecked, and the cold values can be much lower still, as Si₃N₄'s was at 100 K.", "cautions": ["Some of these results are doubtful; see the notes after them."], "at_300_k_w_per_m_k": 1.5, "along_x_y_and_z_at_300_k_w_per_m_k": [1.49, 1.6, 1.42], "by_temperature_w_per_m_k": {"100 K": 0.555, "150 K": 0.892, "200 K": 1.16, "250 K": 1.36, "300 K": 1.5, "400 K": 1.69, "500 K": 1.8, "600 K": 1.87}, "notes_on_the_results": {"cautions": ["In this cell, halving or doubling the Gaussian changes the value at 100 K by 10%."]}}, "dielectric_response": {"method": "Perturbation theory in r²SCAN+rVV10 by our DFT code, on a shifted 2×2×2 mesh, with the ions' part from the harmonic modes at Γ. One soft mode can dominate that part in a cell.", "known_error": "These weren't themselves checked against measurements. In 356 oxide cells both constants were a median 2% above those of a method in VASP, whose static constant erred by about 25% against measured oxides. That one was 1.6 to 1.8 times too high for five of nine films with much La or Zr, and only 0.4 to 0.6 of the four highest measured constants, those of Nb₂O₅, SrTa₂O₆, LaLuO₃ and a bismuth borate.", "electronic_dielectric_constant": 2.82, "static_dielectric_constant": 10.5, "mean_born_charges_e": {"Al": 2.81, "O": -1.83, "Si": 3.13}}, "run_times": ["r²SCAN+rVV10 relaxation, perturbation theory with a field and Allen–Feldman sums in our DFT code (97 atoms): 285 s on 16 vCPUs (AMD EPYC)."]}